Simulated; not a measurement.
{"formula": "CaPt2Al3", "space_group": "C2/m", "property": "orbital make-up of the electronic states", "method": {"name": "r²SCAN, with Löwdin's projections of the states", "program": "our DFT code", "known_error": "In our tests on 61 crystals, our DFT code and VASP agreed within 0.05 eV on a centre and 1 point on a share nine times in ten, but another choice of orbitals often changes a share by 10 to 60% of itself, and typically moves a centre by 0.1 eV, or by 0.3 for an early metal's d and 0.7 for a metal's p."}, "notes": ["Our DFT code projects the states on free atoms' orbitals, made orthogonal by Löwdin's method, and our own script averages over energy, so counts and shares are approximate.", "A shell's centre is the mean energy of the middle 80% of its filled states, over all its element's atoms, and its marks are the means around their 10% and 90% points. Its count includes its share of the bonds, so a formally empty shell has one too.", "Energies are from the Fermi level, and states are counted down to −12 eV, or −17 for Al 3p. A shell may have gaps between its marks, so its centre is a mean and needn't be a level. Weight in a distant band can pull a mark far out, and the centre too.", "Densities of states are of both spins, and are converged to about 5%, except beside narrow peaks and in dips. Those at the Fermi level are averaged over about 0.1 eV, so beside a steep edge they take in its tail.", "The rest of the states lies in shells that aren't named, such as most elements' outer s, or in no orbital, as between the atoms. Most metals' empty p shells aren't projected on, so their neighbours' counts and shares take in part of that weight.", "The empty d shell of Ca is projected on for the shares, and not for the counts.", "The d shell of Ca is wide enough to take in part of the neighbours' states, so its weight at the Fermi level can be too high.", "These states are calculated without spin–orbit coupling, which would split Pt 5d."], "structure": {"cell": {"a": 16.439, "b": 4.17, "c": 10.057, "beta": 107.8}, "sites": [["Ca", "2a", 0, 0, 0], ["Ca", "4i", 0.16, 0, 0.7076], ["Pt", "4i", 0.1943, 0, 0.1318], ["Pt", "4i", 0.3616, 0, 0.5473], ["Pt", "4i", 0.4704, 0, 0.2232], ["Al", "2d", 0, 0.5, 0.5], ["Al", "4i", 0.0411, 0, 0.3522], ["Al", "4i", 0.2142, 0, 0.3952], ["Al", "4i", 0.323, 0, 0.0324], ["Al", "4i", 0.3735, 0, 0.7963]], "relaxed_in": "r²SCAN", "starting_structure": "a calculated one from the Alexandria database"}, "values": {"filled_shells": {"Pt 5d": {"electrons_per_atom": 9.1, "centre_eV": -3.99, "lower_mark_eV": -5.7, "upper_mark_eV": -2.5}, "Al 3p": {"electrons_per_atom": 2.3, "centre_eV": -3.66, "lower_mark_eV": -7.6, "upper_mark_eV": -0.5}}, "states_at_the_fermi_level_per_eV_per_atom": 0.34, "mean_states_per_eV_per_atom_in_ranges_from_the_fermi_level": {"−1.5 to 0 eV": 0.4, "−0.3 to 0 eV": 0.37, "0 to 0.3 eV": 0.4, "0 to 1.5 eV": 0.36}, "shares_at_the_fermi_level_percent": {"Al 3p": 49, "Pt 5d": 19, "Ca 3d": 13, "the rest": 19}, "states_at_the_fermi_level_per_eV_per_atom_of_its_element": {"Ca 3d": 0.27, "Pt 5d": 0.19, "Al 3p": 0.33}}, "ground_state": {"method": "r²SCAN", "program": "our DFT code", "energy_above_hull_meV_per_atom": 37, "magnetic_order": "none"}, "notes_on_the_results": {"notes": ["Within 1.5 eV of the Fermi level the density of states, per eV and atom and averaged over about 0.1 eV, is highest (0.47) at −0.90 eV. Within 1.5 eV of the Fermi level it is lowest (0.29) at the upper end of that range.", "The remaining notes are on the crystal's structure and ground state.", "Another structure of this formula, one built by analogy with a form of CaPd₂Al₃, in space group P6/mmm, lies 13 meV per atom below the crystal."]}, "run_times": {"this_property": ["Our DFT code, r²SCAN single point with density of states, 2 runs (18 atoms, 324 k-points, 1,792-point k-mesh for the density of states): 1.8 to 1.9 min each on 16 vCPUs (AMD EPYC).", "Of these, the runs added for the analysis of the shells (methods run: r²SCAN) used 30 vCPU-minutes.", "Of these, the runs added for the analysis of the Fermi level (methods run: r²SCAN) used 29 vCPU-minutes.", "A calculation may also rest on runs that weren't added for it."]}}